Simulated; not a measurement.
{"step": "CHCHCHC* → CHCHC* + CH*", "face": "RuAl(100)", "about": "Part of a network of reactions for the thermal atomic layer deposition of RuAl on itself. The slab was cut from the crystal at rev-vdW-DF2's lattice (a = 2.993 Å), and is 8.8 Å thick, with its lowest 57% of atoms held and Al outermost. In rev-vdW-DF2 it had the lowest surface energy of 8 endings of 5 low-index faces that aren't polar, each in its smallest cell, at chemical potentials midway between those of the film's equilibria with its two neighbouring solids. In rev-vdW-DF2's tests of this slab with Cl, CO and an adatom, a finer k-mesh than the energies' moved an energy of adsorption by up to 0.02 eV (0.9%), a wider cell (where the site was the same) by 0.02 eV (0.9%), and more held layers by 0.02 eV (1.2%), where the percentages are of those energies' mean size.", "method": "Plane-wave PAW DFT in our DFT code. rev-vdW-DF2 made the structures and vibrations, from starts that learned potentials proposed, and r²SCAN+rVV10, optB88-vdW and RPBE are single points on those structures. optB88-vdW is close kin to rev-vdW-DF2, so their agreement shows little, and RPBE has no dispersion, so it binds large fragments too weakly. A star marks what is adsorbed. Each fragment is alone in its cell on a clean face, where a film that grows is crowded and rough. Energies are electronic, with no zero-point energy unless they say so. The slab is Al48Ru36, with its lowest 48 atoms held, in a cell of 1.07 nm² by 25 Å, with a dipole correction. Its k-mesh is 2×2 shifted for structures and 3×3 for energies, which are extrapolated from a Gaussian smearing of 0.2 eV. Each energy had a search for lower electronic states. rev-vdW-DF2's also tested for a magnet, and the other methods have spin only where it found one. Wavenumbers are with the slab held still, so by the reduced mass the stretch of a bond to one of its atoms is too low, by up to about half where that atom is much the lighter. Reactants and products are each at their lowest found, and apart, from runs that aren't among those timed here. Atoms count as bonded within 1.22 times the sum of their covalent radii plus 0.1 Å, and hollows of different stacking aren't told apart.", "search": "The learned potential PET-MAD began 18 scans and 40 guesses with the bonds half made, and refined the lowest, which it also tried at 24 other places. Another learned potential climbed from 32 copies of the lowest tops. DFT tried 1 of the lowest paths, and a lower one may exist. Moves between sites and conformers are taken to be faster than the step. One calculator jumped between all these structures, which is the likely cause of any warning on its trajectory's energy.", "known_errors": ["Against 15 barriers of small molecules on Ru, Rh, Ir and NiAl, derived from measurements (three are those of functionals that match molecular beams, one of them RPBE), the mean absolute error was 0.41 eV (46% of the mean size) in rev-vdW-DF2, 0.50 (55%) in r²SCAN+rVV10, 0.35 (39%) in optB88-vdW and 0.16 (18%) in RPBE. On average rev-vdW-DF2 put the 7 from the gas 0.56 eV (77%) too low, the 5 splittings on the surface 0.29 eV (31%) too low and the 3 recombinations 0.28 eV (22%) too high. In rev-vdW-DF2, 29 differences between them of over 0.2 eV (0.87 on average) were 58% off, and 86% had the right sign. So rev-vdW-DF2 missed our pass mark (0.2 eV and 25%, with differences under 50% off and 85% right in sign). RPBE met it. Trends between faces are barely tested. No measured case had a halogen, a precursor or a large ligand, or was on Mo or a silicide.", "A random 162 steps were searched again on PET-MAD alone, about three times as hard and from another seed. In rev-vdW-DF2 its top was over 0.1 eV lower (about 14% of a typical barrier) in 24, and that much higher in 11. Only 10 of the lower ones were converged saddles that lead to the products, and those were at most 0.5 eV lower.", "As a test of the program alone, VASP made r²SCAN+rVV10 single points on the same structures for 1099 steps of smaller fragments without spin. Its barriers differed from our DFT code's by a mean 0.004 eV (0.6% of their mean size), and by at most 0.03."], "outcome": "The top is a saddle that was converged on DFT's forces, with a negative curvature along its mode. DFT relaxations from its two sides gave the structures before and after it. Those could stop at 0.05 eV/Å, so either may be a shelf and no true minimum.", "top_above_the_reactants_eV": {"rev-vdW-DF2": 1.33, "r²SCAN+rVV10": 1.41, "optB88-vdW": 1.39, "RPBE": 1.52, "range": "0.19 eV, 13% of their mean size (0.08 eV without RPBE)"}, "reaction_energy_eV": {"rev-vdW-DF2": 0.57, "r²SCAN+rVV10": 0.66, "optB88-vdW": 0.58, "RPBE": 0.64, "range": "0.09 eV, 15% of their mean size (0.09 eV without RPBE)", "signs": "agree"}, "rates": {"about": "By transition-state theory, at kT/h over the highest in free energy of the top and the two sides, with no tunnelling, diffusion or count of equivalent paths. Where two fragments meet, a constant is per site, and is to be multiplied by both coverages. The adsorbate's atoms vibrate harmonically on a rigid slab, with imaginary modes and those under 50 cm⁻¹ raised to that, which understates the entropy of what is loosely bound.", "°C": [200, 300, 400], "forward": {"rev-vdW-DF2_zero_point_change_to_the_top_eV": -0.13, "rev-vdW-DF2_prefactor_over_the_top_at_300_°C_per_s": "3.7e+12", "log10_rate_constant_per_s": {"rev-vdW-DF2": [-0.3, 2.0, 3.6], "r²SCAN+rVV10": [-1.1, 1.4, 3.1], "optB88-vdW": [-0.9, 1.5, 3.2], "RPBE": [-2.3, 0.4, 2.3], "range": [2.0, 1.6, 1.3], "range_without_RPBE": [0.8, 0.6, 0.5]}}, "backward": {"rev-vdW-DF2_zero_point_change_to_the_top_eV": 0.0, "rev-vdW-DF2_prefactor_over_the_top_at_300_°C_per_s": "6.6e+12", "log10_rate_constant_per_s": {"rev-vdW-DF2": [4.7, 6.1, 7.2], "r²SCAN+rVV10": [4.9, 6.3, 7.3], "optB88-vdW": [4.2, 5.7, 6.8], "RPBE": [3.5, 5.1, 6.3], "range": [1.4, 1.2, 1.0], "range_without_RPBE": [0.7, 0.6, 0.5]}}}, "in_rev-vdW-DF2": {"apart": {"CHCHCHC*": "C to 3 Al and 1 Ru; C to 1 Al", "CH*": "C to 4 Al and 1 Ru", "CHCHC*": "C to 2 Al and 1 Ru; C to 2 Al"}, "along_the_path": {"before": {"eV_against_the_top_on_the_structures_mesh": -1.01, "parting_C4–C6_Å": 1.54, "bonded": "C to 2 Al and 1 Ru; C to 1 Al (×2); C to 3 Al and 1 Ru"}, "top": {"eV_against_the_top_on_the_structures_mesh": 0.0, "parting_C4–C6_Å": 2.47, "bonded": "C to 3 Al and 1 Ru (×2); C to 1 Al"}, "after": {"eV_against_the_top_on_the_structures_mesh": -0.37, "parting_C4–C6_Å": 3.4, "bonded": "C to 3 Al and 1 Ru; C to 1 Al (×2); C to 4 Al and 1 Ru"}}, "at_the_top": {"bonds_to_the_slab_Å": {"C1–Al(s)": [1.92, 2.24, 2.39], "C1–Ru(s)": [2.27], "C4–Al(s)": [1.95], "C6–Al(s)": [1.97, 2.18, 2.39], "C6–Ru(s)": [2.22]}, "own_bonds_Å": {"C1–C2": 1.43, "C2–H3": 1.1, "C2–C4": 1.4, "C4–H5": 1.09, "C6–H7": 1.1}, "bader_charge_e": -3.71, "bader_charges_e": {"C1": -1.46, "C2": -0.09, "H3": 0.01, "C4": -0.65, "H5": 0.01, "C6": -1.56, "H7": 0.03}, "work_function_eV": {"clean": 3.36, "with_it": 3.73}, "d_band_centre_of_the_bonded_atoms_when_clean_eV": -1.24, "largest_move_of_a_slab_atom_Å": 0.22, "wavenumbers_cm-1": "222i 135 214 280 298 335 371 482 498 584 665 701 733 897 1026 1177 1236 1337 2930 2946 3048", "structure_Å": "C1 0.00 0.00 0.97; C2 0.83 -0.05 2.13; H3 0.34 -0.22 3.10; C4 2.21 0.16 2.05; H5 2.81 0.14 2.97; C6 3.33 -1.73 0.91; H7 2.92 -2.11 1.86; Ru(s) 0.50 0.04 -1.25; Al(s) 0.03 2.05 0.07; Al(s) -1.68 -0.40 0.14; Al(s) 0.89 -2.02 0.04; Al(s) 2.68 0.46 0.18; Ru(s) 2.96 -1.64 -1.28; Al(s) 5.06 -1.21 0.14; Al(s) 3.40 -3.72 0.04"}}, "run_times": ["a search for a fragment's poses with the learned potential PET-MAD (91 atoms): 516 s on 16 vCPUs (AMD EPYC).", "a search for a step's saddles with the learned potential PET-MAD (91 atoms): 839 s on 16 vCPUs (AMD EPYC).", "rev-vdW-DF2 search for a saddle and its ends in our DFT code, with the learned potential PET-MAD choosing the steps (91 atoms): 518 s on 16 vCPUs (AMD EPYC).", "rev-vdW-DF2 relaxation of a slab in our DFT code (84 atoms): 28 s on 16 vCPUs (AMD EPYC).", "rev-vdW-DF2 single point on a slab in our DFT code, with a search for lower electronic states, 3 runs (84 to 91 atoms): 19 to 280 s each on 16 vCPUs (AMD EPYC).", "r²SCAN+rVV10 single point on a slab in our DFT code, with a search for lower electronic states, 2 runs (84 to 91 atoms): 89 to 158 s each on 16 vCPUs (AMD EPYC).", "optB88-vdW single point on a slab in our DFT code, with a search for lower electronic states, 2 runs (84 to 91 atoms): 42 to 57 s each on 16 vCPUs (AMD EPYC).", "RPBE single point on a slab in our DFT code, with a search for lower electronic states, 2 runs (84 to 91 atoms): 21 to 40 s each on 16 vCPUs (AMD EPYC).", "searches for saddles and their ends with a learned potential, and not DFT (91 atoms): 17 s on one shared H100.", "rev-vdW-DF2 force constants of an adsorbate by finite differences in our DFT code, 2 runs (91 atoms): 315 to 356 s each on 16 vCPUs (AMD EPYC)."]}